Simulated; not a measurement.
{"fragment": "SiO", "formula": "SiO", "face": "NiAl(110)", "about": "Part of a survey of atoms and small clusters of C, B, Si and P, some with N or O, which a precursor or co-reactant might leave in the thermal atomic layer deposition of NiAl on itself. The slab was cut from the crystal at rev-vdW-DF2's lattice (a = 2.881 Å), and is 6.2 Å thick, with its lowest 50% of atoms held and Al and Ni outermost. In rev-vdW-DF2 it had the lowest surface energy of 8 endings of 5 low-index faces that aren't polar, each in its smallest cell, at chemical potentials midway between those of the film's equilibria with its two neighbouring solids. In rev-vdW-DF2's tests of this slab with Cl, CO and an adatom, a finer k-mesh than the energies' moved an energy of adsorption by up to 0.02 eV (1.2%), a wider cell (where the site was the same) by 0.01 eV (1.1%), and more held layers by 0.04 eV (2.9%), where the percentages are of those energies' mean size.", "method": "Plane-wave PAW DFT. rev-vdW-DF2 made the structures and vibrations, from starts that learned potentials proposed, and r²SCAN+rVV10, optB88-vdW and RPBE are single points on those structures. optB88-vdW is close kin to rev-vdW-DF2, so their agreement shows little, and RPBE has no dispersion, so it binds large fragments too weakly. A star marks what is adsorbed. Each fragment is alone in its cell on a clean face, where a film that grows is crowded and rough. Energies are electronic, with no zero-point energy unless they say so. The slab is Al32Ni32, with its lowest 32 atoms held, in a cell of 0.94 nm² by 22.5 Å, with a dipole correction. Its k-mesh is 2×2 shifted for structures and 3×3 for energies, which are extrapolated from a Gaussian smearing of 0.2 eV. Each energy had a search for lower electronic states. rev-vdW-DF2's also tested for a magnet, and the other methods have spin only where it found one. Free molecules and solids were relaxed in rev-vdW-DF2 too, in cells and meshes of their own, and each method has one cutoff for them and the slab. Atoms count as bonded within 1.22 times the sum of their covalent radii plus 0.1 Å, and hollows of different stacking aren't told apart. Wavenumbers are with the slab held still, so by the reduced mass the stretch of a bond to one of its atoms is too low, by up to about half where that atom is much the lighter.", "search": "The learned potential PET-MAD relaxed 40 starts, which were made by docking it at random sites. It then tried 16 changes to the lowest. Another learned potential relaxed 48 more starts. DFT relaxed 4 of the proposed structures.", "known_errors": ["Against 9 binding energies of H, O and small molecules on Ru, Rh and Ir, derived from measurements, the mean absolute error was 0.33 eV (29% of the mean size) in rev-vdW-DF2, 0.49 (43%) in r²SCAN+rVV10, 0.33 (29%) in optB88-vdW and 0.29 (25%) in RPBE. In rev-vdW-DF2, all of them were too strong. RPBE's error is mostly that of NH₃ and two alkanes, which it binds too weakly or not at all. In rev-vdW-DF2, 7 differences between them of over 0.2 eV (0.61 on average) were 25% off, and 100% had the right sign. So rev-vdW-DF2 missed our pass mark (0.2 eV and 25%, with differences under 50% off and 85% right in sign). Trends between faces are barely tested. No measured case had a halogen, a precursor or a large ligand, or was on Mo or a compound.", "No measured case had B, Si, P, a bare cluster or a C–C scission, and the error in an energy of formation grows with each atom.", "A random 75 early fragments were searched again, about three times as hard and from another seed. In rev-vdW-DF2 that found a state over 0.1 eV lower (3% of a mean formation energy) in 6 of them, by at most 0.8 eV. The larger ones among them had had about 50 to 65 starts on PET-MAD, where later ones have 112."], "adsorption_energy_eV": {"reaction": "SiO(g) → SiO*", "rev-vdW-DF2": -2.24, "r²SCAN+rVV10": -2.62, "optB88-vdW": -2.19, "RPBE": -1.65, "range": "0.97 eV, 45% of their mean size (0.43 eV without RPBE)", "signs": "agree"}, "formation_energy_eV": {"reaction": "H2O(g) + SiH4(g) → SiO* + 3 H2(g)", "rev-vdW-DF2": -0.93, "r²SCAN+rVV10": -0.87, "optB88-vdW": -0.96, "RPBE": -0.3, "range": "0.66 eV, 86% of their mean size (0.09 eV without RPBE)", "signs": "agree"}, "desorption": {"about": "Whole, by detailed balance with an ideal gas, assuming that every collision sticks with no barrier, on 15 sites a nm². It may react sooner. The adsorbate's atoms vibrate harmonically on a rigid slab, with imaginary modes and those under 50 cm⁻¹ raised to that, which understates the entropy of what is loosely bound.", "°C": [200, 300, 400], "rev-vdW-DF2_zero_point_change_on_adsorbing_eV": 0.04, "free_energy_of_adsorption_at_10_Pa_eV": {"rev-vdW-DF2": [-1.03, -0.79, -0.55], "r²SCAN+rVV10": [-1.42, -1.17, -0.93], "optB88-vdW": [-0.98, -0.74, -0.5], "RPBE": [-0.44, -0.2, 0.04]}, "log10_rate_constant_per_s": {"rev-vdW-DF2": [-6.9, -2.9, -0.1], "r²SCAN+rVV10": [-11.0, -6.3, -3.0], "optB88-vdW": [-6.4, -2.5, 0.3], "RPBE": [-0.6, 2.3, 4.3], "range": [10.4, 8.6, 7.3], "range_without_RPBE": [4.6, 3.8, 3.3]}}, "in_rev-vdW-DF2": {"bonded": "O to 1 Al; Si to 2 Al and 2 Ni", "bonds_to_the_slab_Å": {"O1–Al(s)": [1.82], "Si2–Ni(s)": [2.32, 2.32], "Si2–Al(s)": [2.62, 2.82]}, "own_bonds_Å": {"O1–Si2": 1.64}, "bader_charge_e": -0.58, "bader_charges_e": {"O1": -1.59, "Si2": 1.01}, "work_function_eV": {"clean": 4.89, "with_it": 5.0}, "d_band_centre_of_the_bonded_atoms_when_clean_eV": -1.53, "largest_move_of_a_slab_atom_Å": 0.29, "wavenumbers_cm-1": "131 143 161 211 440 826", "poses_and_their_eV_above_it_on_the_structures_mesh": [["O to 1 Al; Si to 2 Al and 2 Ni", 0.0], ["O to 1 Al; Si to 2 Al and 2 Ni", 0.11], ["Si to 2 Al and 2 Ni", 0.47]], "structure_Å": "O1 0.00 0.00 1.94; Si2 -1.32 0.94 1.67; Al(s) 0.44 -0.31 0.20; Al(s) -3.14 2.22 -0.06; Ni(s) -0.62 2.20 -0.14; Ni(s) -2.27 -0.13 -0.15"}, "run_times": ["a search for a fragment's poses with the learned potential PET-MAD (66 atoms): 132 s on 16 vCPUs (Intel Xeon).", "relaxations with a learned potential, and not DFT (66 atoms): 6 s on one shared H100.", "rev-vdW-DF2 relaxation of a slab, 5 runs (64 to 66 atoms): 23 to 181 s each on 16 vCPUs (AMD EPYC, Intel Xeon).", "rev-vdW-DF2 single point on a slab, with a search for lower electronic states, 3 runs (64 to 66 atoms): 11 to 274 s each on 16 vCPUs (AMD EPYC, Intel Xeon).", "r²SCAN+rVV10 single point on a slab, with a search for lower electronic states, 2 runs (64 to 66 atoms): 71 to 196 s each on 16 vCPUs (AMD EPYC, Intel Xeon).", "optB88-vdW single point on a slab, with a search for lower electronic states, 2 runs (64 to 66 atoms): 18 to 36 s each on 16 vCPUs (AMD EPYC, Intel Xeon).", "RPBE single point on a slab, with a search for lower electronic states, 2 runs (64 to 66 atoms): 17 to 24 s each on 16 vCPUs (AMD EPYC).", "rev-vdW-DF2 force constants of an adsorbate by finite differences in the DFT code (66 atoms): 219 s on 16 vCPUs (Intel Xeon)."]}